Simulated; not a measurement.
{"formula": "BaZnP2O7", "space_group": "P-1", "property": "relaxed structure and ground state", "method": {"name": "r²SCAN0", "program": "dft", "in_general": "The crystal is relaxed with density functional theory in a plane-wave PAW code, using r²SCAN0, a hybrid of r²SCAN with a quarter of exact exchange, with spin. DFT starts from a learned potential's guess (PET-MAD or PET-OMat) where that lies near the starting structure, and from the starting structure too where the guess goes far. A few collinear magnetic orders are tried wherever a moment survives, and the relaxation keeps the starting symmetry unless such an order lowers it. All this is at 0 K, for perfectly ordered crystals, without zero-point energy, spin–orbit coupling, a Hubbard U or long-range dispersion forces. Here r²SCAN relaxes each crystal first and searches its magnetic orders. r²SCAN0 then relaxes it again on a coarser k-mesh, and its energy is corrected to the usual mesh by the change that r²SCAN shows between the two. In HSE06, where we tested it, that leaves an error of about 2 meV per atom in an insulator, and up to 20 in a metal. Where both functionals give a crystal no moments and a gap of over 0.15 eV, and r²SCAN shows that the coarser mesh displaces its structure, that is corrected in the same way."}, "values": {"volume_Å3_per_atom": 12.95, "density_g_per_cm3": 4.39, "formation_energy_eV_per_atom": -2.705, "band_gap_eV": 7.76, "least_direct_gap_eV": 7.76, "magnetic_order": "none"}, "structure": {"cell": {"a": 5.29, "b": 7.332, "c": 7.561, "alpha": 102.57, "beta": 92.44, "gamma": 94.2}, "sites": [["Ba", "2i", 0.2013, 0.2773, 0.4321], ["Zn", "2i", 0.1991, 0.1116, 0.8948], ["P", "2i", 0.2982, 0.7688, 0.2852], ["P", "2i", 0.2949, 0.6892, 0.9001], ["O", "2i", 0.0706, 0.8857, 0.2968], ["O", "2i", 0.1121, 0.8444, 0.9065], ["O", "2i", 0.2151, 0.5228, 0.754], ["O", "2i", 0.2707, 0.629, 0.0899], ["O", "2i", 0.2952, 0.6521, 0.425], ["O", "2i", 0.4326, 0.2308, 0.1029], ["O", "2i", 0.4545, 0.1107, 0.7042]], "relaxed_in": "r²SCAN0", "starting_structure": "a measured one from the Crystallography Open Database", "before_relaxation": {"space_group": "P-1", "cell": {"a": 5.316, "b": 7.309, "c": 7.579, "alpha": 102.68, "beta": 92.13, "gamma": 94.08}, "sites": [["Ba", "2i", 0.2067, 0.2754, 0.4304], ["Zn", "2i", 0.204, 0.1113, 0.8931], ["P", "2i", 0.2926, 0.7691, 0.2865], ["P", "2i", 0.2939, 0.6866, 0.9006], ["O", "2i", 0.0631, 0.8865, 0.2984], ["O", "2i", 0.1105, 0.8422, 0.9039], ["O", "2i", 0.219, 0.516, 0.7547], ["O", "2i", 0.2679, 0.6269, 0.0913], ["O", "2i", 0.2895, 0.652, 0.4279], ["O", "2i", 0.4336, 0.2314, 0.1021], ["O", "2i", 0.4628, 0.107, 0.7022]]}}, "measured": ["Measured at an unlisted temperature: a = 5.316 Å, b = 7.309 Å, c = 7.579 Å, α = 102.68°, β = 92.13° and γ = 94.08° (Zhurnal Neorganicheskoi Khimii 36, 847, 1991; COD 1535769). The relaxed volume is 0.4% smaller. In the measured cell, the relaxed fractional coordinates put every atom within 0.06 Å of its measured place."], "notes_on_the_results": {"notes": ["Relaxed BaZnP₂O₇: space group P-1, 22 atoms in the primitive cell, 12.95 Å³ per atom, 4.39 g/cm³", "Neighbours: Ba has 10 O at 2.69 to 3.18 Å [1 more O at 3.48 Å]. Zn has 5 O (4 at 1.96 to 2.02 and 1 at 2.27 Å) [distorted ZnO₅ square pyramid]. P1 and P2 have 4 O at 1.48 to 1.60 Å. O1 has 1 P at 1.52 Å, 1 Zn at 1.99 Å (P–O–Zn 129°) and 2 Ba at 2.85 and 2.96 Å. O2 has 1 P at 1.54 Å, 2 Zn at 2.00 and 2.27 Å and 1 Ba at 2.92 Å. O3 has 1 P at 1.48 Å and 2 Ba at 2.69 and 3.18 Å. O4 has 2 P at 1.60 Å (126° apart). O5 has 1 P at 1.50 Å and 3 Ba (1 at 2.77, 1 at 2.80 and 1 at 2.92 Å). O6 and O7 have 1 P at 1.51 to 1.52 Å, 1 Zn at 1.96 to 2.02 Å (P–O–Zn 128 to 129°) and 1 Ba at 2.79 to 2.94 Å. The shortest Zn–Zn distance is 3.25 Å, Ba–P 3.41 Å and Ba–Zn 3.79 Å.", "Formation energy: −2.705 eV per atom, from bcc Ba (space group Im-3m), hcp Zn (space group P6_3/mmc), black P (space group Cmce; measured enthalpies usually start from red P or else from white P, which lies higher) and O₂ molecules.", "Magnetism: no moments.", "r²SCAN had relaxed the crystal to 13.11 Å³ per atom.", "Band gap (r²SCAN0): 7.76 eV, direct, at Γ. On this structure r²SCAN's gap is 5.36 eV, and direct."]}, "run_times": {"this_calculation": ["The learned potential PET-MAD, first guess at the structure, which DFT may not use (22 atoms): 26 s on 4 vCPUs (Intel Xeon).", "r²SCAN single point, 3 runs (22 atoms): from 10 s (36 k-points, spin-polarised) to 14 s (140 k-points) on 16 vCPUs, summing to 37 s.", "r²SCAN single point (22 atoms, 12 k-points): 6 s on 4 vCPUs (AMD EPYC).", "r²SCAN relaxation (22 atoms, 36 k-points, 7 steps): 12 s on 16 vCPUs (AMD EPYC).", "r²SCAN0 relaxation (22 atoms, 12 k-points, 8 steps): 55 s on 16 vCPUs (Intel Xeon).", "r²SCAN single point with band energies (22 atoms, 36 k-points, bands at 100 k-points): 19 s on 16 vCPUs (AMD EPYC).", "r²SCAN single point with band energies (22 atoms, 36 k-points, bands at 7 k-points): 13 s on 4 vCPUs (AMD EPYC).", "r²SCAN0 single point with band energies (22 atoms, 24 k-points, bands at 1 k-point): 26 s on 16 vCPUs (Intel Xeon).", "Together these used 43 vCPU-minutes."]}}